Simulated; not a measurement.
{"material": "amorphous Sc₀.₆Ge₀.₄O₁.₂₄N₀.₃₁ on 4H-SiC", "family": "amorphous insulators on GaN and silicon carbide", "design": {"channel": "4H-SiC", "host": "Sc", "guest": "Ge", "share": 0.4, "nitrogen": 0.2}, "what": "one periodic stack of amorphous Sc₀.₆Ge₀.₄O₁.₂₄N₀.₃₁ and 4H-SiC(0001), with two interfaces", "formula": "Sc25C120Ge17H24N15O61Si120", "method": "Quenched from the melt with the learned potential PET-MAD, and partly relaxed in r²SCAN with the channel's inner planes held. The barriers use this stack's line-up, HSE06 edges for the channel, and dielectric-dependent PBE0 edges for the vibrating glass. The channel is two mirrored halves, whose backs are capped with hydrogen and face each other across a gap.", "check_against_measurements": {"summary": "Barriers for holes were compared with 18 photoemission values from three groups, mostly of simple oxides on GaN. A change of insulator within one group's values was 0.63 eV off, against 1.03 eV for predicting no change, but among the metal oxides alone it was hardly better than predicting no change. Barriers for electrons failed the same check (1.6 eV off, no better than no change), and oxynitrides, the interface's own dipole and the other properties are unchecked.", "properties": {"barrier for holes": {"bar": "missed, with an error in a change of 0.63 eV, where 0.5 was allowed and predicting no change gives 1.03", "least_change_taken_as_resolved": "0.65 eV"}}, "failed": {"barrier for electrons": "an error in a change of 1.63 eV, against a bar of 0.50 and 1.60 for predicting no change"}}, "known_limit": "Against 12 measured cases on GaN and SiC, ten of this method's conduction edges were within about 0.8 eV, as often high as low. MgO's was about 3 eV too low, and that of an oxide of Al and Ti 1.5 eV too high. So a change in the barrier for electrons between insulators was no better than predicting none.", "caveats": ["By our own rule, a cell is partly crystallised if its cations' strongest Bragg peak is over half a perfect crystal's. Glassy ones have 0.15 to 0.4 of it, and some lie between.", "The hybrid's gaps of these glasses can miss those of real films by about 2 eV either way. Silica's is 9.9 eV against a measured 8.9 (Afanas'ev and Stesmans, 2000), and MgO's barriers on GaN are 2.3 eV for holes and 0.1 for electrons, against a measured 1.2 and 2.8 (Supardan and colleagues, 2019)."], "quench_ps": 13.8, "partly_crystallised": false, "strongest_bragg_peak_of_the_cations": 0.204, "barriers_ev": {"electrons": -1.107, "holes": 2.692}, "r2scan_gap_at_one_k_point_ev": 1.055, "largest_force_left_ev_angstrom": 0.057, "structure_from_learned_potential": {"lattice_angstrom": [[9.228, 5.328, 0.0], [-9.228, 5.328, 0.0], [0.0, 0.0, 45.968]], "sites_fractional": [["Si", 0.9988, 0.4997, 0.5965], ["Si", 0.1683, 0.8305, 0.596], ["Si", 0.001, 0.9982, 0.5972], ["Si", 0.1656, 0.3315, 0.5974], ["Si", 0.3341, 0.6682, 0.5954], ["Si", 0.3315, 0.1643, 0.5958], ["Si", 0.4972, 0.4956, 0.5947], ["Si", 0.6662, 0.8344, 0.5951], ["Si", 0.4999, 0.9977, 0.5949], ["Si", 0.6683, 0.3321, 0.5957], ["Si", 0.827, 0.6638, 0.6001], ["Si", 0.8355, 0.1667, 0.5975], ["C", 0.1665, 0.6655, 0.5822], ["C", 0.333, 0.9988, 0.5822], ["C", 0.1661, 0.1654, 0.5826], ["C", 0.3311, 0.4989, 0.5827], ["C", 0.5001, 0.8332, 0.5812], ["C", 0.4992, 0.3297, 0.5822], ["C", 0.6652, 0.6655, 0.5829], ["C", 0.8353, 0.9997, 0.5828], ["C", 0.6673, 0.1645, 0.5824], ["C", 0.8319, 0.5016, 0.5831], ["C", 0.9983, 0.8293, 0.5845], ["C", 0.0007, 0.3331, 0.5828], ["Si", 0.1663, 0.6663, 0.5414], ["Si", 0.3332, 0.9999, 0.5412], ["Si", 0.1662, 0.1664, 0.5416], ["Si", 0.3323, 0.4997, 0.5415], ["Si", 0.5001, 0.8334, 0.5408], ["Si", 0.4998, 0.3325, 0.5413], ["Si", 0.6671, 0.6666, 0.5418], ["Si", 0.8341, 0.0003, 0.5418], ["Si", 0.6671, 0.1664, 0.5415], ["Si", 0.8331, 0.5009, 0.542], ["Si", 0.999, 0.832, 0.5424], ["Si", 0.0001, 0.3332, 0.5419], ["C", 0.1667, 0.5, 0.5278], ["C", 0.3333, 0.8333, 0.5278], ["C", 0.1667, 1.0, 0.5278], ["C", 0.3333, 0.3333, 0.5278], ["C", 0.5, 0.6667, 0.5278], ["C", 0.5, 0.1667, 0.5278], ["C", 0.6667, 0.5, 0.5278], ["C", 0.8333, 0.8333, 0.5278], ["C", 0.6667, 1.0, 0.5278], ["C", 0.8333, 0.3333, 0.5278], ["C", 0.0, 0.6667, 0.5278], ["C", 0.0, 0.1667, 0.5278], ["Si", 0.1667, 0.5, 0.4866], ["Si", 0.3333, 0.8333, 0.4866], ["Si", 0.1667, 1.0, 0.4866], ["Si", 0.3333, 0.3333, 0.4866], ["Si", 0.5, 0.6667, 0.4866], ["Si", 0.5, 0.1667, 0.4866], ["Si", 0.6667, 0.5, 0.4866], ["Si", 0.8333, 0.8333, 0.4866], ["Si", 0.6667, 1.0, 0.4866], ["Si", 0.8333, 0.3333, 0.4866], ["Si", 0.0, 0.6667, 0.4866], ["Si", 0.0, 0.1667, 0.4866], ["C", 0.1667, 0.6667, 0.4729], ["C", 0.3333, 0.0, 0.4729], ["C", 0.1667, 0.1667, 0.4729], ["C", 0.3333, 0.5, 0.4729], ["C", 0.5, 0.8333, 0.4729], ["C", 0.5, 0.3333, 0.4729], ["C", 0.6667, 0.6667, 0.4729], ["C", 0.8333, 0.0, 0.4729], ["C", 0.6667, 0.1667, 0.4729], ["C", 0.8333, 0.5, 0.4729], ["C", 0.0, 0.8333, 0.4729], ["C", 0.0, 0.3333, 0.4729], ["Si", 0.1667, 0.6667, 0.4318], ["Si", 0.3333, 0.0, 0.4318], ["Si", 0.1667, 0.1667, 0.4318], ["Si", 0.3333, 0.5, 0.4318], ["Si", 0.5, 0.8333, 0.4318], ["Si", 0.5, 0.3333, 0.4318], ["Si", 0.6667, 0.6667, 0.4318], ["Si", 0.8333, 0.0, 0.4318], ["Si", 0.6667, 0.1667, 0.4318], ["Si", 0.8333, 0.5, 0.4318], ["Si", 0.0, 0.8333, 0.4318], ["Si", 0.0, 0.3333, 0.4318], ["C", 1.0, 0.5, 0.4183], ["C", 0.1667, 0.8333, 0.4183], ["C", 0.0, 0.0, 0.4183], ["C", 0.1667, 0.3333, 0.4183], ["C", 0.3333, 0.6667, 0.4183], ["C", 0.3333, 0.1667, 0.4183], ["C", 0.5, 0.5, 0.4183], ["C", 0.6667, 0.8333, 0.4183], ["C", 0.5, 1.0, 0.4183], ["C", 0.6667, 0.3333, 0.4183], ["C", 0.8333, 0.6667, 0.4183], ["C", 0.8333, 0.1667, 0.4183], ["Si", 1.0, 0.5, 0.3771], ["Si", 0.1667, 0.8333, 0.3771], ["Si", 0.0, 0.0, 0.3771], ["Si", 0.1667, 0.3333, 0.3771], ["Si", 0.3333, 0.6667, 0.3771], ["Si", 0.3333, 0.1667, 0.3771], ["Si", 0.5, 0.5, 0.3771], ["Si", 0.6667, 0.8333, 0.3771], ["Si", 0.5, 1.0, 0.3771], ["Si", 0.6667, 0.3333, 0.3771], ["Si", 0.8333, 0.6667, 0.3771], ["Si", 0.8333, 0.1667, 0.3771], ["C", 0.1667, 0.6667, 0.3633], ["C", 0.3333, 0.0, 0.3633], ["C", 0.1667, 0.1667, 0.3633], ["C", 0.3333, 0.5, 0.3633], ["C", 0.5, 0.8333, 0.3633], ["C", 0.5, 0.3333, 0.3633], ["C", 0.6667, 0.6667, 0.3633], ["C", 0.8333, 0.0, 0.3633], ["C", 0.6667, 0.1667, 0.3633], ["C", 0.8333, 0.5, 0.3633], ["C", 0.0, 0.8333, 0.3633], ["C", 0.0, 0.3333, 0.3633], ["H", 0.1667, 0.6667, 0.3401], ["H", 0.3333, 0.0, 0.3401], ["H", 0.1667, 0.1667, 0.3401], ["H", 0.3333, 0.5, 0.3401], ["H", 0.5, 0.8333, 0.3401], ["H", 0.5, 0.3333, 0.3401], ["H", 0.6667, 0.6667, 0.3401], ["H", 0.8333, 0.0, 0.3401], ["H", 0.6667, 0.1667, 0.3401], ["H", 0.8333, 0.5, 0.3401], ["H", 0.0, 0.8333, 0.3401], ["H", 0.0, 0.3333, 0.3401], ["Si", 0.9981, 0.5002, 0.9992], ["Si", 0.1619, 0.8339, 0.0002], ["Si", 0.9974, 0.0025, 0.9985], ["Si", 0.1673, 0.3345, 0.9997], ["Si", 0.3308, 0.6681, 0.9977], ["Si", 0.3326, 0.1694, 0.0008], ["Si", 0.4983, 0.502, 0.9996], ["Si", 0.665, 0.8342, 0.9993], ["Si", 0.4955, 0.0015, 0.9987], ["Si", 0.6626, 0.3339, 0.9993], ["Si", 0.8297, 0.6655, 0.9999], ["Si", 0.8295, 0.1668, 0.0015], ["C", 0.1649, 0.6675, 0.0131], ["C", 0.3301, 0.0006, 0.0138], ["C", 0.1644, 0.1672, 0.0135], ["C", 0.3318, 0.5022, 0.013], ["C", 0.4971, 0.8349, 0.0126], ["C", 0.4993, 0.3365, 0.014], ["C", 0.6641, 0.667, 0.0136], ["C", 0.8315, 0.0001, 0.0137], ["C", 0.6625, 0.1672, 0.0133], ["C", 0.8307, 0.4986, 0.013], ["C", 0.9964, 0.8354, 0.0133], ["C", 0.9997, 0.3343, 0.0137], ["Si", 0.1667, 0.6668, 0.0542], ["Si", 0.3328, 0.9998, 0.0546], ["Si", 0.1659, 0.1665, 0.0546], ["Si", 0.3331, 0.5006, 0.0543], ["Si", 0.4992, 0.8335, 0.0539], ["Si", 0.5002, 0.3343, 0.0547], ["Si", 0.666, 0.6666, 0.0545], ["Si", 0.8332, 0.9996, 0.0546], ["Si", 0.6656, 0.1666, 0.0545], ["Si", 0.8328, 0.4995, 0.0543], ["Si", 0.9994, 0.8342, 0.0544], ["Si", 0.0004, 0.3338, 0.0546], ["C", 0.1667, 0.5, 0.0683], ["C", 0.3333, 0.8333, 0.0683], ["C", 0.1667, 1.0, 0.0683], ["C", 0.3333, 0.3333, 0.0683], ["C", 0.5, 0.6667, 0.0683], ["C", 0.5, 0.1667, 0.0683], ["C", 0.6667, 0.5, 0.0683], ["C", 0.8333, 0.8333, 0.0683], ["C", 0.6667, 1.0, 0.0683], ["C", 0.8333, 0.3333, 0.0683], ["C", 0.0, 0.6667, 0.0683], ["C", 0.0, 0.1667, 0.0683], ["Si", 0.1667, 0.5, 0.1095], ["Si", 0.3333, 0.8333, 0.1095], ["Si", 0.1667, 1.0, 0.1095], ["Si", 0.3333, 0.3333, 0.1095], ["Si", 0.5, 0.6667, 0.1095], ["Si", 0.5, 0.1667, 0.1095], ["Si", 0.6667, 0.5, 0.1095], ["Si", 0.8333, 0.8333, 0.1095], ["Si", 0.6667, 1.0, 0.1095], ["Si", 0.8333, 0.3333, 0.1095], ["Si", 0.0, 0.6667, 0.1095], ["Si", 0.0, 0.1667, 0.1095], ["C", 0.1667, 0.6667, 0.1233], ["C", 0.3333, 0.0, 0.1233], ["C", 0.1667, 0.1667, 0.1233], ["C", 0.3333, 0.5, 0.1233], ["C", 0.5, 0.8333, 0.1233], ["C", 0.5, 0.3333, 0.1233], ["C", 0.6667, 0.6667, 0.1233], ["C", 0.8333, 0.0, 0.1233], ["C", 0.6667, 0.1667, 0.1233], ["C", 0.8333, 0.5, 0.1233], ["C", 0.0, 0.8333, 0.1233], ["C", 0.0, 0.3333, 0.1233], ["Si", 0.1667, 0.6667, 0.1643], ["Si", 0.3333, 0.0, 0.1643], ["Si", 0.1667, 0.1667, 0.1643], ["Si", 0.3333, 0.5, 0.1643], ["Si", 0.5, 0.8333, 0.1643], ["Si", 0.5, 0.3333, 0.1643], ["Si", 0.6667, 0.6667, 0.1643], ["Si", 0.8333, 0.0, 0.1643], ["Si", 0.6667, 0.1667, 0.1643], ["Si", 0.8333, 0.5, 0.1643], ["Si", 0.0, 0.8333, 0.1643], ["Si", 0.0, 0.3333, 0.1643], ["C", 1.0, 0.5, 0.1779], ["C", 0.1667, 0.8333, 0.1779], ["C", 0.0, 0.0, 0.1779], ["C", 0.1667, 0.3333, 0.1779], ["C", 0.3333, 0.6667, 0.1779], ["C", 0.3333, 0.1667, 0.1779], ["C", 0.5, 0.5, 0.1779], ["C", 0.6667, 0.8333, 0.1779], ["C", 0.5, 1.0, 0.1779], ["C", 0.6667, 0.3333, 0.1779], ["C", 0.8333, 0.6667, 0.1779], ["C", 0.8333, 0.1667, 0.1779], ["Si", 1.0, 0.5, 0.2191], ["Si", 0.1667, 0.8333, 0.2191], ["Si", 0.0, 0.0, 0.2191], ["Si", 0.1667, 0.3333, 0.2191], ["Si", 0.3333, 0.6667, 0.2191], ["Si", 0.3333, 0.1667, 0.2191], ["Si", 0.5, 0.5, 0.2191], ["Si", 0.6667, 0.8333, 0.2191], ["Si", 0.5, 1.0, 0.2191], ["Si", 0.6667, 0.3333, 0.2191], ["Si", 0.8333, 0.6667, 0.2191], ["Si", 0.8333, 0.1667, 0.2191], ["C", 0.1667, 0.6667, 0.2328], ["C", 0.3333, 0.0, 0.2328], ["C", 0.1667, 0.1667, 0.2328], ["C", 0.3333, 0.5, 0.2328], ["C", 0.5, 0.8333, 0.2328], ["C", 0.5, 0.3333, 0.2328], ["C", 0.6667, 0.6667, 0.2328], ["C", 0.8333, 0.0, 0.2328], ["C", 0.6667, 0.1667, 0.2328], ["C", 0.8333, 0.5, 0.2328], ["C", 0.0, 0.8333, 0.2328], ["C", 0.0, 0.3333, 0.2328], ["H", 0.1667, 0.6667, 0.2561], ["H", 0.3333, 0.0, 0.2561], ["H", 0.1667, 0.1667, 0.2561], ["H", 0.3333, 0.5, 0.2561], ["H", 0.5, 0.8333, 0.2561], ["H", 0.5, 0.3333, 0.2561], ["H", 0.6667, 0.6667, 0.2561], ["H", 0.8333, 0.0, 0.2561], ["H", 0.6667, 0.1667, 0.2561], ["H", 0.8333, 0.5, 0.2561], ["H", 0.0, 0.8333, 0.2561], ["H", 0.0, 0.3333, 0.2561], ["Ge", 0.0552, 0.9281, 0.8382], ["O", 0.5601, 0.7363, 0.7961], ["Sc", 0.3834, 0.97, 0.8308], ["Sc", 0.3365, 0.6263, 0.7029], ["O", 0.4057, 0.5253, 0.6799], ["O", 0.6822, 0.4982, 0.7421], ["Ge", 0.6553, 0.6369, 0.7304], ["Ge", 0.5753, 0.7873, 0.8335], ["Sc", 0.8513, 0.3491, 0.6572], ["O", 0.5042, 0.3198, 0.6833], ["O", 0.4084, 0.1756, 0.9151], ["O", 0.7971, 0.7618, 0.9086], ["O", 0.4835, 0.8285, 0.6794], ["N", 0.1907, 0.0634, 0.7563], ["Sc", 0.5871, 0.658, 0.6551], ["N", 0.9937, 0.011, 0.9599], ["Sc", 0.1091, 0.6936, 0.7137], ["O", 0.8453, 0.3614, 0.7397], ["O", 0.1366, 0.512, 0.728], ["O", 0.4889, 0.503, 0.9634], ["O", 0.1881, 0.8369, 0.632], ["O", 0.6706, 0.3214, 0.6312], ["O", 0.1695, 0.32, 0.6331], ["O", 0.2218, 0.2465, 0.8918], ["O", 0.0302, 0.7147, 0.7565], ["O", 0.2445, 0.0343, 0.8467], ["Sc", 0.049, 0.6656, 0.8839], ["N", 0.9847, 0.9971, 0.8665], ["Ge", 0.5342, 0.1725, 0.9423], ["O", 0.3247, 0.7916, 0.7315], ["O", 0.0134, 0.002, 0.6329], ["Sc", 0.6758, 0.0023, 0.6589], ["O", 0.1909, 0.6006, 0.8985], ["Sc", 0.361, 0.4325, 0.8683], ["O", 0.6177, 0.9548, 0.7407], ["Sc", 0.9646, 0.8223, 0.9411], ["Sc", 0.3168, 0.8382, 0.9402], ["O", 0.134, 0.3632, 0.8454], ["Ge", 0.576, 0.36, 0.8169], ["O", 0.1558, 0.2868, 0.7915], ["Sc", 0.519, 0.6856, 0.9378], ["O", 0.8261, 0.2136, 0.8674], ["O", 0.3361, 0.9694, 0.6774], ["Ge", 0.8567, 0.6577, 0.6721], ["N", 0.4806, 0.0054, 0.9611], ["Ge", 0.8297, 0.2949, 0.9042], ["O", 0.8475, 0.5026, 0.6886], ["O", 0.7779, 0.793, 0.7512], ["O", 0.3475, 0.187, 0.9657], ["Ge", 0.3498, 0.7251, 0.8797], ["N", 0.3279, 0.6672, 0.9596], ["O", 0.4925, 0.6438, 0.7353], ["Ge", 0.1233, 0.8821, 0.7763], ["Ge", 0.8348, 0.8083, 0.873], ["Ge", 0.3819, 0.1206, 0.7676], ["N", 0.6487, 0.1598, 0.6858], ["Ge", 0.9857, 0.3378, 0.7237], ["O", 0.7345, 0.511, 0.8019], ["Sc", 0.1535, 0.9793, 0.6616], ["O", 0.4864, 0.4832, 0.63], ["O", 0.9601, 0.7472, 0.8561], ["N", 0.9906, 0.8752, 0.8018], ["O", 0.004, 0.4983, 0.9638], ["O", 0.02, 0.7974, 0.6879], ["Ge", 0.1104, 0.1738, 0.7615], ["Sc", 0.487, 0.9908, 0.7106], ["Sc", 0.8852, 0.5059, 0.7714], ["O", 0.1715, 0.1551, 0.68], ["O", 0.8912, 0.4757, 0.896], ["Sc", 0.6529, 0.332, 0.712], ["O", 0.4184, 0.6495, 0.8536], ["Sc", 0.5069, 0.1729, 0.6567], ["O", 0.656, 0.8375, 0.6307], ["O", 0.4189, 0.5112, 0.9077], ["O", 0.4477, 0.2779, 0.7889], ["Sc", 0.1421, 0.4883, 0.939], ["O", 0.8245, 0.9931, 0.6851], ["N", 0.9793, 0.1748, 0.7393], ["O", 0.8331, 0.1676, 0.9659], ["O", 0.4939, 0.1524, 0.7379], ["O", 0.8325, 0.6655, 0.9648], ["N", 0.9791, 0.2663, 0.9153], ["Sc", 0.0246, 0.2047, 0.8757], ["O", 0.6002, 0.2083, 0.827], ["Sc", 0.3506, 0.3324, 0.9373], ["O", 0.4648, 0.823, 0.9075], ["Sc", 0.8032, 0.9736, 0.7267], ["O", 0.6505, 0.3274, 0.9633], ["Ge", 0.3283, 0.8141, 0.6543], ["O", 0.0151, 0.469, 0.7966], ["N", 0.7933, 0.6635, 0.6371], ["Sc", 0.3392, 0.3351, 0.6614], ["O", 0.4984, 0.4039, 0.8447], ["O", 0.66, 0.825, 0.9642], ["N", 0.8384, 0.1668, 0.6344], ["O", 0.1329, 0.8528, 0.908], ["O", 0.7115, 0.6749, 0.693], ["Ge", 0.0421, 0.3357, 0.8119], ["Sc", 0.2306, 0.0612, 0.8918], ["O", 0.2635, 0.7935, 0.8569], ["Sc", 0.0022, 0.1603, 0.6604], ["N", 0.1651, 0.3269, 0.9612], ["Ge", 0.9847, 0.1716, 0.9493], ["O", 0.1524, 0.8324, 0.9644], ["O", 0.2016, 0.673, 0.6787], ["O", 0.9907, 0.4997, 0.6313], ["N", 0.3167, 0.9427, 0.7871], ["O", 0.6525, 0.1855, 0.9132], ["N", 0.5712, 0.9535, 0.8363], ["N", 0.7219, 0.7587, 0.8411], ["O", 0.4931, 0.9884, 0.6314], ["Ge", 0.7196, 0.1368, 0.8362], ["O", 0.3316, 0.1607, 0.6321], ["Sc", 0.4682, 0.7898, 0.7609], ["Sc", 0.7608, 0.7247, 0.7977], ["O", 0.9804, 0.3123, 0.6863], ["O", 0.3443, 0.6855, 0.6308], ["O", 0.8641, 0.177, 0.8118]]}, "structure_after_r2scan": {"lattice_angstrom": [[9.228, 5.328, 0.0], [-9.228, 5.328, 0.0], [0.0, 0.0, 45.968]], "sites_fractional": [["Si", 0.0009, 0.4999, 0.5964], ["Si", 0.1702, 0.8304, 0.596], ["Si", 0.0029, 0.9979, 0.5971], ["Si", 0.1679, 0.3318, 0.5972], ["Si", 0.3355, 0.6678, 0.5954], ["Si", 0.3335, 0.1643, 0.5957], ["Si", 0.4988, 0.4955, 0.5946], ["Si", 0.6674, 0.8336, 0.5949], ["Si", 0.5014, 0.9972, 0.5946], ["Si", 0.6699, 0.3317, 0.5956], ["Si", 0.83, 0.6636, 0.5998], ["Si", 0.8373, 0.1665, 0.5971], ["C", 0.168, 0.6654, 0.5823], ["C", 0.3345, 0.9987, 0.5824], ["C", 0.1678, 0.1653, 0.5828], ["C", 0.333, 0.499, 0.5828], ["C", 0.5015, 0.8328, 0.5813], ["C", 0.5011, 0.3299, 0.5823], ["C", 0.6669, 0.6652, 0.5831], ["C", 0.8367, 0.999, 0.5829], ["C", 0.6685, 0.1644, 0.5824], ["C", 0.8337, 0.501, 0.5832], ["C", 0.0004, 0.8294, 0.5846], ["C", 0.0027, 0.3334, 0.5829], ["Si", 0.1666, 0.6662, 0.5414], ["Si", 0.3334, 0.9999, 0.5412], ["Si", 0.1666, 0.1664, 0.5416], ["Si", 0.3325, 0.4997, 0.5415], ["Si", 0.5002, 0.8333, 0.5408], ["Si", 0.5001, 0.3324, 0.5412], ["Si", 0.6673, 0.6664, 0.5416], ["Si", 0.8343, 0.0002, 0.5417], ["Si", 0.6672, 0.1662, 0.5414], ["Si", 0.8333, 0.5008, 0.5419], ["Si", 0.9995, 0.8319, 0.5423], ["Si", 0.0005, 0.3332, 0.5418], ["C", 0.1667, 0.5, 0.5278], ["C", 0.3333, 0.8333, 0.5278], ["C", 0.1667, 1.0, 0.5278], ["C", 0.3333, 0.3333, 0.5278], ["C", 0.5, 0.6667, 0.5278], ["C", 0.5, 0.1667, 0.5278], ["C", 0.6667, 0.5, 0.5278], ["C", 0.8333, 0.8333, 0.5278], ["C", 0.6667, 1.0, 0.5278], ["C", 0.8333, 0.3333, 0.5278], ["C", 0.0, 0.6667, 0.5278], ["C", 0.0, 0.1667, 0.5278], ["Si", 0.1667, 0.5, 0.4866], ["Si", 0.3333, 0.8333, 0.4866], ["Si", 0.1667, 1.0, 0.4866], ["Si", 0.3333, 0.3333, 0.4866], ["Si", 0.5, 0.6667, 0.4866], ["Si", 0.5, 0.1667, 0.4866], ["Si", 0.6667, 0.5, 0.4866], ["Si", 0.8333, 0.8333, 0.4866], ["Si", 0.6667, 1.0, 0.4866], ["Si", 0.8333, 0.3333, 0.4866], ["Si", 0.0, 0.6667, 0.4866], ["Si", 0.0, 0.1667, 0.4866], ["C", 0.1667, 0.6667, 0.4729], ["C", 0.3333, 0.0, 0.4729], ["C", 0.1667, 0.1667, 0.4729], ["C", 0.3333, 0.5, 0.4729], ["C", 0.5, 0.8333, 0.4729], ["C", 0.5, 0.3333, 0.4729], ["C", 0.6667, 0.6667, 0.4729], ["C", 0.8333, 0.0, 0.4729], ["C", 0.6667, 0.1667, 0.4729], ["C", 0.8333, 0.5, 0.4729], ["C", 0.0, 0.8333, 0.4729], ["C", 0.0, 0.3333, 0.4729], ["Si", 0.1667, 0.6667, 0.4318], ["Si", 0.3333, 0.0, 0.4318], ["Si", 0.1667, 0.1667, 0.4318], ["Si", 0.3333, 0.5, 0.4318], ["Si", 0.5, 0.8333, 0.4318], ["Si", 0.5, 0.3333, 0.4318], ["Si", 0.6667, 0.6667, 0.4318], ["Si", 0.8333, 0.0, 0.4318], ["Si", 0.6667, 0.1667, 0.4318], ["Si", 0.8333, 0.5, 0.4318], ["Si", 0.0, 0.8333, 0.4318], ["Si", 0.0, 0.3333, 0.4318], ["C", 1.0, 0.5, 0.4183], ["C", 0.1667, 0.8333, 0.4183], ["C", 0.0, 0.0, 0.4183], ["C", 0.1667, 0.3333, 0.4183], ["C", 0.3333, 0.6667, 0.4183], ["C", 0.3333, 0.1667, 0.4183], ["C", 0.5, 0.5, 0.4183], ["C", 0.6667, 0.8333, 0.4183], ["C", 0.5, 1.0, 0.4183], ["C", 0.6667, 0.3333, 0.4183], ["C", 0.8333, 0.6667, 0.4183], ["C", 0.8333, 0.1667, 0.4183], ["Si", 1.0, 0.5, 0.3771], ["Si", 0.1667, 0.8333, 0.3771], ["Si", 0.0, 0.0, 0.3771], ["Si", 0.1667, 0.3333, 0.3771], ["Si", 0.3333, 0.6667, 0.3771], ["Si", 0.3333, 0.1667, 0.3771], ["Si", 0.5, 0.5, 0.3771], ["Si", 0.6667, 0.8333, 0.3771], ["Si", 0.5, 1.0, 0.3771], ["Si", 0.6667, 0.3333, 0.3771], ["Si", 0.8333, 0.6667, 0.3771], ["Si", 0.8333, 0.1667, 0.3771], ["C", 0.1667, 0.6667, 0.3633], ["C", 0.3333, 0.0, 0.3633], ["C", 0.1667, 0.1667, 0.3633], ["C", 0.3333, 0.5, 0.3633], ["C", 0.5, 0.8333, 0.3633], ["C", 0.5, 0.3333, 0.3633], ["C", 0.6667, 0.6667, 0.3633], ["C", 0.8333, 0.0, 0.3633], ["C", 0.6667, 0.1667, 0.3633], ["C", 0.8333, 0.5, 0.3633], ["C", 0.0, 0.8333, 0.3633], ["C", 0.0, 0.3333, 0.3633], ["H", 0.1667, 0.6667, 0.3401], ["H", 0.3333, 0.0, 0.3401], ["H", 0.1667, 0.1667, 0.3401], ["H", 0.3333, 0.5, 0.3401], ["H", 0.5, 0.8333, 0.3401], ["H", 0.5, 0.3333, 0.3401], ["H", 0.6667, 0.6667, 0.3401], ["H", 0.8333, 0.0, 0.3401], ["H", 0.6667, 0.1667, 0.3401], ["H", 0.8333, 0.5, 0.3401], ["H", 0.0, 0.8333, 0.3401], ["H", 0.0, 0.3333, 0.3401], ["Si", 0.9986, 0.5, 0.9995], ["Si", 0.1631, 0.8338, 0.0008], ["Si", 0.9985, 0.0027, 0.9989], ["Si", 0.1683, 0.3349, 0.0001], ["Si", 0.3311, 0.6681, 0.9983], ["Si", 0.3323, 0.1692, 0.001], ["Si", 0.4992, 0.5021, 0.0002], ["Si", 0.6658, 0.8342, 0.9995], ["Si", 0.4974, 0.0021, 0.9992], ["Si", 0.6634, 0.3338, 0.9996], ["Si", 0.8302, 0.6655, 0.0002], ["Si", 0.8309, 0.1672, 0.0015], ["C", 0.1651, 0.6673, 0.0133], ["C", 0.3311, 0.0009, 0.0137], ["C", 0.1649, 0.1672, 0.0138], ["C", 0.3327, 0.5025, 0.0132], ["C", 0.4981, 0.8349, 0.0127], ["C", 0.4999, 0.3361, 0.0139], ["C", 0.6651, 0.6672, 0.0137], ["C", 0.832, 0.0004, 0.0137], ["C", 0.6642, 0.1679, 0.0133], ["C", 0.8313, 0.4987, 0.013], ["C", 0.9973, 0.8352, 0.0133], ["C", 0.0002, 0.3343, 0.0138], ["Si", 0.1667, 0.6666, 0.0545], ["Si", 0.3329, 0.9999, 0.0547], ["Si", 0.1658, 0.1664, 0.0547], ["Si", 0.333, 0.5006, 0.0545], ["Si", 0.4993, 0.8335, 0.0541], ["Si", 0.5003, 0.3342, 0.0548], ["Si", 0.6662, 0.6665, 0.0546], ["Si", 0.8332, 0.9996, 0.0547], ["Si", 0.6659, 0.1666, 0.0546], ["Si", 0.8328, 0.4993, 0.0544], ["Si", 0.9995, 0.8342, 0.0546], ["Si", 0.0005, 0.3337, 0.0547], ["C", 0.1667, 0.5, 0.0683], ["C", 0.3333, 0.8333, 0.0683], ["C", 0.1667, 1.0, 0.0683], ["C", 0.3333, 0.3333, 0.0683], ["C", 0.5, 0.6667, 0.0683], ["C", 0.5, 0.1667, 0.0683], ["C", 0.6667, 0.5, 0.0683], ["C", 0.8333, 0.8333, 0.0683], ["C", 0.6667, 1.0, 0.0683], ["C", 0.8333, 0.3333, 0.0683], ["C", 0.0, 0.6667, 0.0683], ["C", 0.0, 0.1667, 0.0683], ["Si", 0.1667, 0.5, 0.1095], ["Si", 0.3333, 0.8333, 0.1095], ["Si", 0.1667, 1.0, 0.1095], ["Si", 0.3333, 0.3333, 0.1095], ["Si", 0.5, 0.6667, 0.1095], ["Si", 0.5, 0.1667, 0.1095], ["Si", 0.6667, 0.5, 0.1095], ["Si", 0.8333, 0.8333, 0.1095], ["Si", 0.6667, 1.0, 0.1095], ["Si", 0.8333, 0.3333, 0.1095], ["Si", 0.0, 0.6667, 0.1095], ["Si", 0.0, 0.1667, 0.1095], ["C", 0.1667, 0.6667, 0.1233], ["C", 0.3333, 0.0, 0.1233], ["C", 0.1667, 0.1667, 0.1233], ["C", 0.3333, 0.5, 0.1233], ["C", 0.5, 0.8333, 0.1233], ["C", 0.5, 0.3333, 0.1233], ["C", 0.6667, 0.6667, 0.1233], ["C", 0.8333, 0.0, 0.1233], ["C", 0.6667, 0.1667, 0.1233], ["C", 0.8333, 0.5, 0.1233], ["C", 0.0, 0.8333, 0.1233], ["C", 0.0, 0.3333, 0.1233], ["Si", 0.1667, 0.6667, 0.1643], ["Si", 0.3333, 0.0, 0.1643], ["Si", 0.1667, 0.1667, 0.1643], ["Si", 0.3333, 0.5, 0.1643], ["Si", 0.5, 0.8333, 0.1643], ["Si", 0.5, 0.3333, 0.1643], ["Si", 0.6667, 0.6667, 0.1643], ["Si", 0.8333, 0.0, 0.1643], ["Si", 0.6667, 0.1667, 0.1643], ["Si", 0.8333, 0.5, 0.1643], ["Si", 0.0, 0.8333, 0.1643], ["Si", 0.0, 0.3333, 0.1643], ["C", 1.0, 0.5, 0.1779], ["C", 0.1667, 0.8333, 0.1779], ["C", 0.0, 0.0, 0.1779], ["C", 0.1667, 0.3333, 0.1779], ["C", 0.3333, 0.6667, 0.1779], ["C", 0.3333, 0.1667, 0.1779], ["C", 0.5, 0.5, 0.1779], ["C", 0.6667, 0.8333, 0.1779], ["C", 0.5, 1.0, 0.1779], ["C", 0.6667, 0.3333, 0.1779], ["C", 0.8333, 0.6667, 0.1779], ["C", 0.8333, 0.1667, 0.1779], ["Si", 1.0, 0.5, 0.2191], ["Si", 0.1667, 0.8333, 0.2191], ["Si", 0.0, 0.0, 0.2191], ["Si", 0.1667, 0.3333, 0.2191], ["Si", 0.3333, 0.6667, 0.2191], ["Si", 0.3333, 0.1667, 0.2191], ["Si", 0.5, 0.5, 0.2191], ["Si", 0.6667, 0.8333, 0.2191], ["Si", 0.5, 1.0, 0.2191], ["Si", 0.6667, 0.3333, 0.2191], ["Si", 0.8333, 0.6667, 0.2191], ["Si", 0.8333, 0.1667, 0.2191], ["C", 0.1667, 0.6667, 0.2328], ["C", 0.3333, 0.0, 0.2328], ["C", 0.1667, 0.1667, 0.2328], ["C", 0.3333, 0.5, 0.2328], ["C", 0.5, 0.8333, 0.2328], ["C", 0.5, 0.3333, 0.2328], ["C", 0.6667, 0.6667, 0.2328], ["C", 0.8333, 0.0, 0.2328], ["C", 0.6667, 0.1667, 0.2328], ["C", 0.8333, 0.5, 0.2328], ["C", 0.0, 0.8333, 0.2328], ["C", 0.0, 0.3333, 0.2328], ["H", 0.1667, 0.6667, 0.2561], ["H", 0.3333, 0.0, 0.2561], ["H", 0.1667, 0.1667, 0.2561], ["H", 0.3333, 0.5, 0.2561], ["H", 0.5, 0.8333, 0.2561], ["H", 0.5, 0.3333, 0.2561], ["H", 0.6667, 0.6667, 0.2561], ["H", 0.8333, 0.0, 0.2561], ["H", 0.6667, 0.1667, 0.2561], ["H", 0.8333, 0.5, 0.2561], ["H", 0.0, 0.8333, 0.2561], ["H", 0.0, 0.3333, 0.2561], ["Ge", 0.0734, 0.9396, 0.8381], ["O", 0.5774, 0.746, 0.7964], ["Sc", 0.3997, 0.9777, 0.8311], ["Sc", 0.3475, 0.6294, 0.7026], ["O", 0.417, 0.5268, 0.6805], ["O", 0.6947, 0.4998, 0.7426], ["Ge", 0.6684, 0.6384, 0.7305], ["Ge", 0.5912, 0.7939, 0.8339], ["Sc", 0.8555, 0.3503, 0.6566], ["O", 0.5079, 0.3182, 0.6836], ["O", 0.4186, 0.1727, 0.9155], ["O", 0.8213, 0.7575, 0.9075], ["O", 0.4905, 0.8304, 0.6796], ["N", 0.2059, 0.0695, 0.7559], ["Sc", 0.5975, 0.6572, 0.6549], ["N", 0.9967, 0.0103, 0.9599], ["Sc", 0.1269, 0.7045, 0.7143], ["O", 0.8556, 0.3629, 0.7401], ["O", 0.1462, 0.5172, 0.7279], ["O", 0.4897, 0.5039, 0.9639], ["O", 0.191, 0.8371, 0.6323], ["O", 0.673, 0.3209, 0.6313], ["O", 0.1736, 0.3214, 0.633], ["O", 0.2334, 0.2493, 0.8922], ["O", 0.0431, 0.7203, 0.7574], ["O", 0.2622, 0.0424, 0.8473], ["Sc", 0.0605, 0.669, 0.8839], ["N", 0.0004, 0.0017, 0.8671], ["Ge", 0.5478, 0.172, 0.9419], ["O", 0.3392, 0.7947, 0.7324], ["O", 0.017, 0.0021, 0.633], ["Sc", 0.681, 0.0011, 0.6582], ["O", 0.1984, 0.5954, 0.8965], ["Sc", 0.3756, 0.4364, 0.8688], ["O", 0.6344, 0.9562, 0.7391], ["Sc", 0.9725, 0.8206, 0.9421], ["Sc", 0.3201, 0.842, 0.9404], ["O", 0.1507, 0.3657, 0.8448], ["Ge", 0.592, 0.3659, 0.8171], ["O", 0.1728, 0.2979, 0.79], ["Sc", 0.5173, 0.6855, 0.939], ["O", 0.8439, 0.2283, 0.8663], ["O", 0.3413, 0.9692, 0.6779], ["Ge", 0.8661, 0.6581, 0.6719], ["N", 0.4861, 0.0062, 0.9614], ["Ge", 0.8415, 0.2976, 0.9038], ["O", 0.8493, 0.5, 0.6883], ["O", 0.7894, 0.795, 0.7516], ["O", 0.3423, 0.1863, 0.9658], ["Ge", 0.36, 0.7263, 0.8795], ["N", 0.3278, 0.6677, 0.9598], ["O", 0.5041, 0.6419, 0.7356], ["Ge", 0.1366, 0.8892, 0.7765], ["Ge", 0.8527, 0.8109, 0.8724], ["Ge", 0.396, 0.126, 0.7679], ["N", 0.6552, 0.1616, 0.6856], ["Ge", 0.9957, 0.3421, 0.7234], ["O", 0.7496, 0.5181, 0.8022], ["Sc", 0.1589, 0.9811, 0.6611], ["O", 0.4906, 0.4838, 0.6301], ["O", 0.9813, 0.7558, 0.8549], ["N", 0.0058, 0.8881, 0.8018], ["O", 0.0063, 0.4975, 0.9639], ["O", 0.0278, 0.7971, 0.6884], ["Ge", 0.1239, 0.1789, 0.7608], ["Sc", 0.4982, 0.9925, 0.7104], ["Sc", 0.8953, 0.5079, 0.7711], ["O", 0.1764, 0.1564, 0.68], ["O", 0.9054, 0.4809, 0.8977], ["Sc", 0.6594, 0.3326, 0.7115], ["O", 0.4336, 0.6547, 0.8536], ["Sc", 0.5107, 0.1727, 0.6565], ["O", 0.6584, 0.8351, 0.6308], ["O", 0.4282, 0.5154, 0.9076], ["O", 0.4645, 0.2849, 0.7888], ["Sc", 0.1443, 0.4895, 0.9392], ["O", 0.8315, 0.9943, 0.6842], ["N", 0.9926, 0.1791, 0.7385], ["O", 0.8366, 0.1682, 0.9657], ["O", 0.508, 0.1537, 0.7385], ["O", 0.8337, 0.6666, 0.965], ["N", 0.9853, 0.2623, 0.915], ["Sc", 0.039, 0.2093, 0.8756], ["O", 0.6176, 0.2138, 0.8262], ["Sc", 0.3553, 0.3335, 0.9385], ["O", 0.4692, 0.8235, 0.908], ["Sc", 0.8191, 0.9747, 0.7253], ["O", 0.6524, 0.3272, 0.9633], ["Ge", 0.3332, 0.8158, 0.6538], ["O", 0.0194, 0.4675, 0.7976], ["N", 0.7992, 0.664, 0.6373], ["Sc", 0.3444, 0.3364, 0.6609], ["O", 0.5138, 0.4059, 0.8453], ["O", 0.6615, 0.8251, 0.9643], ["N", 0.8416, 0.1669, 0.6342], ["O", 0.1487, 0.8528, 0.9085], ["O", 0.7236, 0.6794, 0.6935], ["Ge", 0.057, 0.339, 0.8115], ["Sc", 0.2417, 0.0632, 0.8926], ["O", 0.2814, 0.8014, 0.8566], ["Sc", 0.0084, 0.1628, 0.6596], ["N", 0.1675, 0.3287, 0.9614], ["Ge", 0.9889, 0.1714, 0.9496], ["O", 0.1561, 0.8319, 0.9648], ["O", 0.211, 0.6768, 0.6793], ["O", 0.9946, 0.5014, 0.6314], ["N", 0.3282, 0.9502, 0.788], ["O", 0.6639, 0.1858, 0.9125], ["N", 0.5882, 0.9603, 0.8375], ["N", 0.7371, 0.7634, 0.8411], ["O", 0.4958, 0.9875, 0.6316], ["Ge", 0.7369, 0.1424, 0.8357], ["O", 0.3354, 0.1609, 0.6323], ["Sc", 0.4883, 0.7925, 0.7601], ["Sc", 0.7766, 0.7318, 0.7977], ["O", 0.9849, 0.313, 0.6862], ["O", 0.3462, 0.6851, 0.6309], ["O", 0.8827, 0.1751, 0.8122]]}, "definitions": "The barrier for holes is the channel's valence edge less the insulator's, and that for electrons is the insulator's conduction edge less the channel's. By our own rule, the glass's valence edge passes over one filled level for every 20 anions, which in oxides usually puts it 0.2 to 0.7 eV under the highest, and with nitrogen can put it further. Its conduction edge passes over up to as many empty levels that are spread over fewer than ten atoms.", "run_times": ["r²SCAN and HSE06 on the channel's crystal (8 atoms): 8 s on 16 vCPUs (Intel Xeon).", "melt, quench and vibrations of the glass with PET-MAD, 6 runs (114 atoms): 2,421 to 2,830 s each on 4 vCPUs (AMD EPYC).", "r²SCAN relaxation of the glass in the DFT code, 6 runs (114 atoms): 245 to 804 s each on 16 vCPUs (AMD EPYC, Intel Xeon).", "levels of the glass in the DFT code, once with HSE06 and twice with dielectric-dependent PBE0, 6 runs (114 atoms): 308 to 1,534 s each on 16 vCPUs (AMD EPYC, Intel Xeon).", "melt and quench of the insulator on the channel with PET-MAD, 10 runs (286 atoms): 560 to 1,545 s each on 16 vCPUs (AMD EPYC, Intel Xeon).", "r²SCAN relaxation of the stack in the DFT code, 10 runs (382 atoms): 212 to 466 s each on 16 vCPUs (AMD EPYC, Intel Xeon)."]}